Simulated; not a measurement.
{"formula": "Mg2CdO3", "space_group": "P-3m1", "property": "band gap", "method": {"name": "HSE06, without phonons or spin–orbit coupling, but for the values that name the coupling", "program": "dft", "known_error": "In our tests on 31 oxides and halides of Zn, Cd, Ga, In, Ge, Sn or Sb, HSE06's gap was nearly always narrower than the measured one, by 0.55 eV on average."}, "values": {"band_gap_eV": 3.65, "gap_type": "indirect", "valence_top_at": "A", "conduction_bottom_at": "Γ", "least_direct_gap_eV": 3.81, "least_direct_gap_at": "Γ", "band_gap_with_spin_orbit_eV": 3.65}, "structure": {"cell": {"a": 3.08, "c": 7.702}, "sites": [["Mg", "2d", "1/3", "2/3", 0.344], ["Cd", "1a", 0, 0, 0], ["O", "1b", 0, 0, 0.5], ["O", "2d", "1/3", "2/3", 0.8055]], "relaxed_in": "r²SCAN", "starting_structure": "a calculated one from the Open Quantum Materials Database"}, "ground_state": {"method": "r²SCAN", "program": "dft", "energy_above_hull_meV_per_atom": 53, "band_gap_eV": 2.73, "magnetic_order": "none"}, "notes_on_the_results": {"notes": ["Spin–orbit coupling doesn't change the gap in r²SCAN on this structure, and so is taken not to change HSE06's."]}, "run_times": {"this_property": ["HSE06 single point with band energies (6 atoms, 144 k-points, bands at 3 k-points): 7 s on 16 vCPUs (AMD EPYC).", "r²SCAN+SOC single point with band energies (6 atoms, 144 k-points, with a search for the band edges over many further k-points): 8 s on 16 vCPUs (AMD EPYC).", "Together these used 4.0 vCPU-minutes.", "Of these, the runs added for a study of the band edges with spin–orbit coupling (methods run: r²SCAN+SOC) used 2.1 vCPU-minutes.", "A calculation may also rest on runs that weren't added for it."]}}